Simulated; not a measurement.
{"formula": "AuSe2Br", "space_group": "Cm", "property": "electric field gradients and quadrupole couplings", "method": {"name": "r²SCAN+rVV10", "program": "dft", "known_error": "These runs use's own PAW data, which differ from the ground state's."}, "notes": ["The gradients are for atoms at rest. Vzz is the tensor's principal value of largest size. A coupling is the size of eQVzz/h, for the isotope's tabulated quadrupole moment Q (Stone, IAEA, INDC(NDS)-0833, 2021). A site's number counts its element's sites in the structure's order.", "Spin–orbit coupling is left out, which can move the gradients at and beside Au. In our tests it moved some heavy elements' by next to nothing, and Bi's in Bi₂Se₃ by over half."], "caution": "Some of these results are doubtful; see the notes after them.", "values": {"sites": {"Au": {"Vzz_1e21_V_per_m2": 18.8, "asymmetry": 0.4, "Vzz_axis": "at 88° to its shortest bond (to Se)", "isotope": "197Au", "quadrupole_coupling_size_MHz": 249, "highest_NQR_line_MHz": 128}, "Se1": {"Vzz_1e21_V_per_m2": 35.8, "asymmetry": 0.01}, "Se2": {"Vzz_1e21_V_per_m2": 8.39, "asymmetry": 0.7}, "Br": {"Vzz_1e21_V_per_m2": 24.6, "asymmetry": 0.69, "isotope": "79Br", "quadrupole_coupling_size_MHz": 183, "highest_NQR_line_MHz": 98.6}}}, "structure": {"cell": {"a": 12.409, "b": 3.737, "c": 4.46, "beta": 104.04}, "sites": [["Au", "2a", 0, 0, 0], ["Se", "2a", 0.4208, 0, 0.6306], ["Se", "2a", 0.5779, 0, 0.3639], ["Br", "2a", 0.244, 0, 0.9149]], "relaxed_in": "r²SCAN+rVV10", "starting_structure": "a calculated one from the Open Quantum Materials Database"}, "ground_state": {"method": "r²SCAN+rVV10", "program": "dft", "energy_above_hull_meV_per_atom": 23, "magnetic_order": "none"}, "notes_on_the_results": {"notes": ["By Löwdin's projections in the DFT code, Au's d orbitals hold 9.48 electrons, and dxy + dx²−y² − (dxz + dyz)/2 − dz² is −0.35, with z along the axis of Vzz. These counts move charge from anions to cations, so they compare only between sites with like neighbours, and to about 0.03 electron. A positive imbalance makes Vzz more positive, but uneven p orbitals, which aren't counted, often outweigh it.", "The gradient at Au is less sure than the known error says. Those of linear gold(I) were 11 to 38% too small, and those of square-planar gold(III) up to 1.9 mm/s off, most of all where the measured one is near zero.", "At Se1, Se2 and Br, a coarser mesh of k-points may change the gradient by up to a quarter, or by 0.04 × 10²¹ V/m² where it is small.", "The remaining notes are on the crystal's structure and ground state.", "Another structure of this formula, one from Alexandria in space group Cmcm, lies 18 meV per atom below the crystal.", "The ground state's bands, in r²SCAN+rVV10, touch or overlap only slightly, and that functional can close a real gap."]}, "run_times": {"this_property": ["r²SCAN+rVV10 single point with electric field gradients (4 atoms, 10,584 k-points): 2.6 min on 16 vCPUs (Intel Xeon).", "r²SCAN+rVV10 single point with electric field gradients on a coarser k-mesh as a check (4 atoms, 3,920 k-points): 4.4 min on 4 vCPUs (Intel Xeon).", "r²SCAN+rVV10 single point (4 atoms, 2,304 k-points): 16 s on 16 vCPUs (AMD EPYC).", "Together these used 63 vCPU-minutes."]}}